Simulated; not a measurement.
{"series": "Crystals in P4/mmm with 1+4 Pd, 1 Tl and 1 X in the primitive cell: Hall coefficients", "what_changes": "the element X, and at times its site or the structure's type", "about": "These values are gathered from the members' own records, and the series may have further members that aren't given here. A pair of members is compared in the methods that have both. The methods disagree on it if two put it in opposite orders, each by more than any stated margin, and it's otherwise too close to tell if one is within that margin. Signs are counted likewise. A percentage is null where the mean size is within the margin. Agreement between methods doesn't show that they're right.", "quantities": [{"quantity": "the mean weak-field Hall coefficient at 295 K, for equal mean free paths, in 1e-10 m³/C", "methods_and_checks": ["Plane-wave PAW DFT, on perfect crystals at zero pressure, some of which may really be disordered, or stable only at another pressure or temperature. The main method is r²SCAN. Every method takes the main one's 0 K lattice. The transport is semiclassical, and the scattering isn't calculated: all states are assumed to have equal paths. The mean is a third of the Hall tensor's trace, and is negative for electrons. Our Hall coefficients missed their lab check, which was fixed beforehand for equal paths. In 15 nonmagnetic compounds at room temperature, two of them silicides and none an aluminide, the main method's differed from the measured ones by a median 59%, with one sign wrong, and 5 of 14 elements' signs were wrong too. For equal times the compounds' differed by 57%, with no sign wrong. With the phonons' own scattering they differed by 39%, with no sign wrong, in the 14 that gave a value. Most of the measurements are of films or were read off figures, and three doubtful ones were left out. Other studies of three of our worst misses, which we looked for only afterwards, differ from those used by up to tenfold and lie nearer to ours, so these figures may overstate our errors up to twofold."], "members": [{"member": "Pd5TlP (P4/mmm)", "note": "The mean Hall coefficient's sign depends on the scattering: r²SCAN's for equal paths is the opposite of that for equal times, and so may be wrong. In r²SCAN its bands' parts of the mean Hall coefficient for equal paths nearly cancel, so unequal scattering could change even its sign.", "r²SCAN": -0.417, "PBEsol": -0.162, "LAK": -0.793, "HSE06": -0.921, "r²SCAN with spin–orbit coupling": -0.85}, {"member": "Pd5TlAs (P4/mmm)", "note": "For a field along at least one axis, the Hall coefficient's sign depends on the scattering. In r²SCAN its bands' parts of the mean Hall coefficient for equal paths nearly cancel, so unequal scattering could change even its sign.", "r²SCAN": 1.49, "PBEsol": 0.265, "LAK": 2.32, "HSE06": 0.713, "r²SCAN with spin–orbit coupling": 2.27}, {"member": "Pd5TlSe (P4/mmm)", "r²SCAN": -3.78, "PBEsol": -2.79, "LAK": -4.85, "HSE06": -4.97, "r²SCAN with spin–orbit coupling": -3.91}], "agreement": {"margin": 0.05, "all methods": {"on_each_member's_sign": {"agree": 3, "disagree": 0}, "on_each_pair's_order": {"agree": 3, "disagree": 0}}, "PBEsol against r²SCAN": {"on_each_member's_sign": {"agree": 3, "disagree": 0}, "on_each_pair's_order": {"agree": 3, "disagree": 0}, "mean_difference": 0.00667, "mean_absolute_difference_as_percent_of_the_mean_size": 43.4, "mean_absolute_difference_in_changes_between_members_as_percent_of_their_mean_size": 42.0}, "LAK against r²SCAN": {"on_each_member's_sign": {"agree": 3, "disagree": 0}, "on_each_pair's_order": {"agree": 3, "disagree": 0}, "mean_difference": -0.205, "mean_absolute_difference_as_percent_of_the_mean_size": 40.0, "mean_absolute_difference_in_changes_between_members_as_percent_of_their_mean_size": 36.1}, "HSE06 against r²SCAN": {"on_each_member's_sign": {"agree": 3, "disagree": 0}, "on_each_pair's_order": {"agree": 3, "disagree": 0}, "mean_difference": -0.824, "mean_absolute_difference_as_percent_of_the_mean_size": 43.4, "mean_absolute_difference_in_changes_between_members_as_percent_of_their_mean_size": 13.0}, "r²SCAN with spin–orbit coupling against r²SCAN": {"on_each_member's_sign": {"agree": 3, "disagree": 0}, "on_each_pair's_order": {"agree": 3, "disagree": 0}, "mean_difference": 0.0723, "mean_absolute_difference_as_percent_of_the_mean_size": 23.6, "mean_absolute_difference_in_changes_between_members_as_percent_of_their_mean_size": 23.0}}}, {"quantity": "the mean weak-field Hall coefficient at 295 K, for equal relaxation times, in 1e-10 m³/C", "methods_and_checks": ["Plane-wave PAW DFT, on perfect crystals at zero pressure, some of which may really be disordered, or stable only at another pressure or temperature. The main method is r²SCAN. Every method takes the main one's 0 K lattice. The transport is semiclassical, and the scattering isn't calculated: all states are assumed to have equal times. The mean is a third of the Hall tensor's trace, and is negative for electrons. Our Hall coefficients missed their lab check, which was fixed beforehand for equal paths. In 15 nonmagnetic compounds at room temperature, two of them silicides and none an aluminide, the main method's differed from the measured ones by a median 59%, with one sign wrong, and 5 of 14 elements' signs were wrong too. For equal times the compounds' differed by 57%, with no sign wrong. With the phonons' own scattering they differed by 39%, with no sign wrong, in the 14 that gave a value. Most of the measurements are of films or were read off figures, and three doubtful ones were left out. Other studies of three of our worst misses, which we looked for only afterwards, differ from those used by up to tenfold and lie nearer to ours, so these figures may overstate our errors up to twofold."], "members": [{"member": "Pd5TlP (P4/mmm)", "note": "The mean Hall coefficient's sign depends on the scattering: r²SCAN's for equal paths is the opposite of that for equal times, and so may be wrong. In r²SCAN its bands' parts of the mean Hall coefficient for equal paths nearly cancel, so unequal scattering could change even its sign.", "r²SCAN": 2.38, "PBEsol": 2.56, "LAK": 1.95, "HSE06": 2.25, "r²SCAN with spin–orbit coupling": 1.96}, {"member": "Pd5TlAs (P4/mmm)", "note": "For a field along at least one axis, the Hall coefficient's sign depends on the scattering. In r²SCAN its bands' parts of the mean Hall coefficient for equal paths nearly cancel, so unequal scattering could change even its sign.", "r²SCAN": 3.34, "PBEsol": 2.59, "LAK": 4.2, "HSE06": 3.19, "r²SCAN with spin–orbit coupling": 4.1}, {"member": "Pd5TlSe (P4/mmm)", "r²SCAN": -1.59, "PBEsol": -0.8, "LAK": -2.98, "HSE06": -3.0, "r²SCAN with spin–orbit coupling": -1.23}], "agreement": {"margin": 0.05, "all methods": {"on_each_member's_sign": {"agree": 3, "disagree": 0}, "on_each_pair's_order": {"agree": 2, "disagree": 0, "too_close_to_tell": 1}}, "PBEsol against r²SCAN": {"on_each_member's_sign": {"agree": 3, "disagree": 0}, "on_each_pair's_order": {"agree": 2, "disagree": 0, "too_close_to_tell": 1}, "mean_difference": 0.0733, "mean_absolute_difference_as_percent_of_the_mean_size": 23.5, "mean_absolute_difference_in_changes_between_members_as_percent_of_their_mean_size": 31.2}, "LAK against r²SCAN": {"on_each_member's_sign": {"agree": 3, "disagree": 0}, "on_each_pair's_order": {"agree": 3, "disagree": 0}, "mean_difference": -0.32, "mean_absolute_difference_as_percent_of_the_mean_size": 36.7, "mean_absolute_difference_in_changes_between_members_as_percent_of_their_mean_size": 45.6}, "HSE06 against r²SCAN": {"on_each_member's_sign": {"agree": 3, "disagree": 0}, "on_each_pair's_order": {"agree": 3, "disagree": 0}, "mean_difference": -0.563, "mean_absolute_difference_as_percent_of_the_mean_size": 23.1, "mean_absolute_difference_in_changes_between_members_as_percent_of_their_mean_size": 26.0}, "r²SCAN with spin–orbit coupling against r²SCAN": {"on_each_member's_sign": {"agree": 3, "disagree": 0}, "on_each_pair's_order": {"agree": 3, "disagree": 0}, "mean_difference": 0.233, "mean_absolute_difference_as_percent_of_the_mean_size": 21.1, "mean_absolute_difference_in_changes_between_members_as_percent_of_their_mean_size": 23.9}}}, {"quantity": "the transverse magnetoresistance at 295 K, in 10 T and for a path of 10 nm, in %", "methods_and_checks": ["Plane-wave PAW DFT, on perfect crystals at zero pressure, some of which may really be disordered, or stable only at another pressure or temperature. The main method is r²SCAN. Every method takes the main one's 0 K lattice. The transport is semiclassical, and the scattering isn't calculated: all states are assumed to have equal paths. It's a mean over three axes at right angles, and has no lab check."], "members": [{"member": "Pd5TlP (P4/mmm)", "r²SCAN": 1.1, "PBEsol": 1.1, "LAK": 1.0, "HSE06": 1.0, "r²SCAN with spin–orbit coupling": 0.96}, {"member": "Pd5TlAs (P4/mmm)", "r²SCAN": 1.6, "PBEsol": 1.5, "LAK": 1.8, "HSE06": 1.5, "r²SCAN with spin–orbit coupling": 1.6}, {"member": "Pd5TlSe (P4/mmm)", "r²SCAN": 1.2, "PBEsol": 1.0, "LAK": 1.4, "HSE06": 1.4, "r²SCAN with spin–orbit coupling": 1.1}], "agreement": {"margin": 0.01, "all methods": {"on_each_member's_sign": {"agree": 3, "disagree": 0}, "on_each_pair's_order": {"agree": 2, "disagree": 1}}, "PBEsol against r²SCAN": {"on_each_member's_sign": {"agree": 3, "disagree": 0}, "on_each_pair's_order": {"agree": 2, "disagree": 1}, "mean_difference": -0.1, "mean_absolute_difference_as_percent_of_the_mean_size": 7.7, "mean_absolute_difference_in_changes_between_members_as_percent_of_their_mean_size": 40.0}, "LAK against r²SCAN": {"on_each_member's_sign": {"agree": 3, "disagree": 0}, "on_each_pair's_order": {"agree": 3, "disagree": 0}, "mean_difference": 0.1, "mean_absolute_difference_as_percent_of_the_mean_size": 12.8, "mean_absolute_difference_in_changes_between_members_as_percent_of_their_mean_size": 60.0}, "HSE06 against r²SCAN": {"on_each_member's_sign": {"agree": 3, "disagree": 0}, "on_each_pair's_order": {"agree": 3, "disagree": 0}, "mean_difference": 0.0, "mean_absolute_difference_as_percent_of_the_mean_size": 10.3, "mean_absolute_difference_in_changes_between_members_as_percent_of_their_mean_size": 60.0}, "r²SCAN with spin–orbit coupling against r²SCAN": {"on_each_member's_sign": {"agree": 3, "disagree": 0}, "on_each_pair's_order": {"agree": 3, "disagree": 0}, "mean_difference": -0.08, "mean_absolute_difference_as_percent_of_the_mean_size": 6.2, "mean_absolute_difference_in_changes_between_members_as_percent_of_their_mean_size": 28.0}}}]}